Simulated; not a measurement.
{"formula": "La2PtCu", "space_group": "Amm2", "property": "orbital make-up of the electronic states", "method": {"name": "r²SCAN, with Löwdin's projections of the states", "program": "our DFT code", "known_error": "In our tests on 61 crystals, our DFT code and VASP agreed within 0.05 eV on a centre and 1 point on a share nine times in ten, but another choice of orbitals often changes a share by 10 to 60% of itself, and typically moves a centre by 0.1 eV, or by 0.3 for an early metal's d and 0.7 for a metal's p."}, "notes": ["Our DFT code projects the states on free atoms' orbitals, made orthogonal by Löwdin's method, and our own script averages over energy, so counts and shares are approximate.", "A shell's centre is the mean energy of the middle 80% of its filled states, over all its element's atoms, and its marks are the means around their 10% and 90% points. Its count includes its share of the bonds, so a formally empty shell has one too.", "Energies are from the Fermi level, and states are counted down to −12 eV, or −17 for La 5d. A shell may have gaps between its marks, so its centre is a mean and needn't be a level. Weight in a distant band can pull a mark far out, and the centre too.", "Densities of states are of both spins, and are converged to about 5%, except beside narrow peaks and in dips. Those at the Fermi level are averaged over about 0.1 eV, so beside a steep edge they take in its tail.", "The rest of the states lies in shells that aren't named, such as most elements' outer s, or in no orbital, as between the atoms. Most metals' empty p shells aren't projected on, so their neighbours' counts and shares take in part of that weight.", "The d shell of La is wide enough to take in part of the neighbours' states, so its weight in the filled states and at the Fermi level can be too high.", "The f shell of La is empty in the free atom, so its count is mixed in from other states, and its weight in the filled states and at the Fermi level depends much on the projection.", "These states are calculated without spin–orbit coupling, which would split Pt 5d."], "structure": {"cell": {"a": 4.572, "b": 4.018, "c": 11.006}, "sites": [["La", "2a", 0, 0, 0], ["La", "2b", 0.5, 0, 0.2709], ["Pt", "2a", 0, 0, 0.7126], ["Cu", "2b", 0.5, 0, 0.5605]], "relaxed_in": "r²SCAN", "starting_structure": "a calculated one from the Alexandria database"}, "values": {"filled_shells": {"La 5d": {"electrons_per_atom": 2.2, "centre_eV": -2.16, "lower_mark_eV": -4.5, "upper_mark_eV": -0.2}, "La 4f": {"electrons_per_atom": 0.2, "centre_eV": -2.1, "lower_mark_eV": -4.0, "upper_mark_eV": -0.2}, "Pt 5d": {"electrons_per_atom": 8.9, "centre_eV": -3.45, "lower_mark_eV": -4.2, "upper_mark_eV": -2.5}, "Cu 3d": {"electrons_per_atom": 9.7, "centre_eV": -3.19, "lower_mark_eV": -3.9, "upper_mark_eV": -2.6}}, "states_at_the_fermi_level_per_eV_per_atom": 0.95, "mean_states_per_eV_per_atom_in_ranges_from_the_fermi_level": {"−1.5 to 0 eV": 0.5, "−0.3 to 0 eV": 0.84, "0 to 0.3 eV": 0.87, "0 to 1.5 eV": 1.17}, "shares_at_the_fermi_level_percent": {"La 5d": 67, "La 4f": 6, "Pt 5d": 4, "Cu 3d": 2, "the rest": 21}, "states_at_the_fermi_level_per_eV_per_atom_of_its_element": {"La 5d": 1.27, "La 4f": 0.12, "Pt 5d": 0.14, "Cu 3d": 0.088}}, "ground_state": {"method": "r²SCAN", "program": "our DFT code", "energy_above_hull_meV_per_atom": 21, "magnetic_order": "none"}, "notes_on_the_results": {"notes": ["Within 1.5 eV of the Fermi level the density of states, per eV and atom and averaged over about 0.1 eV, is highest (1.68) at +1.25 eV. Within 1.5 eV of the Fermi level it is lowest (0.063) at the lower end of that range.", "The remaining notes are on the crystal's structure and ground state.", "Another structure of this formula, one from Alexandria in space group P2_1/m, lies 9 meV per atom below the crystal."]}, "run_times": {"this_property": ["Our DFT code, r²SCAN single point with density of states (4 atoms, 800 k-points, 4,046-point k-mesh for the density of states): 30 s on 16 vCPUs (AMD EPYC)."]}}